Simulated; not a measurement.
{"formula": "La6Sb3As2P", "space_group": "C2/m", "property": "orbital make-up of the electronic states", "method": {"name": "r²SCAN+rVV10, with Löwdin's projections of the states", "program": "our DFT code", "known_error": "In our tests on 61 crystals, our DFT code and VASP agreed within 0.05 eV on a centre and 1 point on a share nine times in ten, but another choice of orbitals often changes a share by 10 to 60% of itself, and typically moves a centre by 0.1 eV, or by 0.3 for an early metal's d and 0.7 for a metal's p."}, "notes": ["Our DFT code projects the states on free atoms' orbitals, made orthogonal by Löwdin's method, and our own script averages over energy, so counts and shares are approximate.", "A shell's centre is the mean energy of the middle 80% of its filled states, over all its element's atoms, and its marks are the means around their 10% and 90% points. Its count includes its share of the bonds, so a formally empty shell has one too.", "Energies are from the Fermi level, and states are counted down to −12 eV, or −17 for La 5d, Sb 5s, Sb 5p, As 4s, As 4p and P 3p. A shell may have gaps between its marks, so its centre is a mean and needn't be a level. Weight in a distant band can pull a mark far out, and the centre too.", "Densities of states are of both spins, and are converged to about 5%, except beside narrow peaks and in dips. Those at the Fermi level are averaged over about 0.1 eV, so beside a steep edge they take in its tail.", "The rest of the states lies in shells that aren't named, such as most elements' outer s, or in no orbital, as between the atoms. Most metals' empty p shells aren't projected on, so their neighbours' counts and shares take in part of that weight.", "The d shell of La is wide enough to take in part of the neighbours' states, so its weight in the filled states and at the Fermi level can be too high.", "The f shell of La is empty in the free atom, so its count is mixed in from other states, and its weight in the filled states and at the Fermi level depends much on the projection.", "These states are calculated without spin–orbit coupling, which would split Sb 5p."], "structure": {"cell": {"a": 19.544, "b": 4.465, "c": 8.976, "beta": 103.67}, "sites": [["La", "4i", 0.1616, 0, 0.5904], ["La", "4i", 0.1698, 0, 0.0753], ["La", "4i", 0.4972, 0, 0.2621], ["Sb", "2a", 0, 0, 0], ["Sb", "4i", 0.3327, 0, 0.6661], ["As", "4i", 0.3338, 0, 0.1672], ["P", "2c", 0, 0, 0.5]], "relaxed_in": "r²SCAN+rVV10", "starting_structure": "a calculated one from the Alexandria database"}, "values": {"filled_shells": {"La 5d": {"electrons_per_atom": 1.9, "centre_eV": null, "lower_mark_eV": null, "upper_mark_eV": -0.9}, "La 4f": {"electrons_per_atom": 0.2, "centre_eV": -1.21, "lower_mark_eV": -3.9, "upper_mark_eV": -0.4}, "Sb 5s": {"electrons_per_atom": 1.5, "centre_eV": -8.3, "lower_mark_eV": -8.5, "upper_mark_eV": -8.0}, "Sb 5p": {"electrons_per_atom": 3.8, "centre_eV": -1.48, "lower_mark_eV": -2.7, "upper_mark_eV": -0.7}, "As 4s": {"electrons_per_atom": 1.5, "centre_eV": -9.8, "lower_mark_eV": -9.9, "upper_mark_eV": -9.5}, "As 4p": {"electrons_per_atom": 3.9, "centre_eV": -1.83, "lower_mark_eV": -2.8, "upper_mark_eV": -1.0}, "P 3p": {"electrons_per_atom": 4.0, "centre_eV": -1.9, "lower_mark_eV": -2.8, "upper_mark_eV": -1.1}}, "states_at_the_fermi_level_per_eV_per_atom": 0.066, "mean_states_per_eV_per_atom_in_ranges_from_the_fermi_level": {"−1.5 to 0 eV": 0.8, "−0.3 to 0 eV": 0.09, "0 to 0.3 eV": 0.07, "0 to 1.5 eV": 0.29}, "shares_at_the_fermi_level_percent": {"La 5d": 46, "Sb 5p": 28, "La 4f": 11, "As 4p": 10, "P 3p": 4, "the rest": 2}, "states_at_the_fermi_level_per_eV_per_atom_of_its_element": {"La 5d": 0.061, "La 4f": 0.014, "Sb 5s": 0.0, "Sb 5p": 0.074, "As 4s": 0.0, "As 4p": 0.039, "P 3p": 0.031}}, "ground_state": {"method": "r²SCAN+rVV10", "program": "our DFT code", "energy_above_hull_meV_per_atom": 22, "magnetic_order": "none"}, "notes_on_the_results": {"notes": ["Part of La 5d lies far down, among the s bands, which pull its lower mark down to −7.7 eV, and can pull its centre too, which comes out at −2.16 eV, so neither is given as a value.", "Within 1.5 eV of the Fermi level the density of states, per eV and atom and averaged over about 0.1 eV, is highest (1.70) at the lower end of that range. Within 1.5 eV of the Fermi level it is lowest (0.054) at +0.05 eV."]}, "run_times": {"this_property": ["Our DFT code, r²SCAN+rVV10 single point with density of states (12 atoms, 256 k-points, 1,800-point k-mesh for the density of states): 1.8 min on 16 vCPUs (AMD EPYC)."]}}